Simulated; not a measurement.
{"formula": "Rb3Ag2CeCl9", "space_group": "P-3m1", "property": "magnetic ground state among collinear orders", "method": {"name": "r²SCAN+rVV10", "program": "dft", "known_error": "On compounds of Ce, Yb and the actinides in our tests, it told rightly whether a magnet has a net moment or is an antiferromagnet in 29 of 41, and gave moments to 30 of 43 that have no magnetic order. Its competing phases and elements may have used any of our builds. Put on one zero, their energies agreed within 0.13 meV per atom in nine of ten, but about one magnetic run in fifty ended in another state."}, "notes": ["r²SCAN+rVV10 puts Cu's and Ag's filled d levels too high, so such a compound's gap is typically 1 to 2 eV too narrow, and can close."], "structure": {"cell": {"a": 7.408, "c": 9.318}, "sites": [["Rb", "1a", 0, 0, 0], ["Rb", "2d", "1/3", "2/3", 0.2732], ["Ag", "2d", "1/3", "2/3", 0.8436], ["Ce", "1b", 0, 0, 0.5], ["Cl", "3e", 0.5, 0, 0], ["Cl", "6i", 0.1665, 0.8335, 0.6653]], "relaxed_in": "r²SCAN+rVV10", "starting_structure": "a calculated one from the Alexandria database"}, "values": {"magnetic_order": "none", "kind_of_order_is_decided_in_this_method": true, "net_moment_μB_per_formula_unit": 0.0}, "ground_state": {"method": "r²SCAN+rVV10", "program": "dft", "energy_above_hull_meV_per_atom": 38}, "notes_on_the_results": {"notes": ["No lower state came from starting with parallel or opposed spins. The first, coarse run had moments, which died in the relaxation."]}}